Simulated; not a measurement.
{"material": "amorphous Ge₃₈Te₆₂", "family": "chalcogenide glasses", "design": {"Ge": 38, "As": 0, "Sb": 0, "Si": 0, "Ga": 0, "chalcogens": {"Te": 100}}, "nominal_atomic_percent": {"Ge": 38, "Te": 62.0}, "method": "A learned potential (a NEP fitted to r²SCAN-D3) cooled 16 melts of about 400 atoms from 1400 K at 0.5 K/ps in LAMMPS. The melts were cooled under 0.1 GPa, which was then released. The densities and neighbours are the potential's, at 300 K, over the 15 that stayed amorphous. The mean coordination counts an atom's neighbours, which lie within 1.18 times the sum of the covalent radii. The neighbours are counted in the same way. The rest are means over small cells, which the potential quenched faster. r²SCAN-D3 in the DFT code relaxed the atoms without spin, in a cell whose volume the potential had set, and HSE06 was run on the result. A gap lies between a cell's highest filled and lowest empty levels at Γ. The gap without tail states leaves about four orbitals per hundred atoms out of each band. The formation energy is from the elements' crystals, with no correction. The quench is many orders of magnitude faster than any real melt's, and the glass has no hydrogen or pores, so a deposited film may be denser or lighter. This composition may crystallise or unmix when it is really melted. In tests r²SCAN-D3 lowered the potential's resting cells by 20 to 75 meV/atom, so the potential's structures are approximate.", "check_against_measurements": {"summary": "This method's density was compared with 44 bulk chalcogenide glasses. It was 5% low on average and 12% low at worst, and a change between any two was off by 4.4% (root mean square). Between like glasses of one series it did no better than keeping the volume of an atom constant. The error follows the composition, for a reason that is unchecked. Ge–As–Se glasses with at most 25% Ge and at least 60% Se were 6 to 10% too light and GeS₂ 12%, while selenides with 33 to 40% Ge were within 2%, glasses with Ga within about 3%, and tellurides 0 to 5% too light. The number density is the same quantity over the known mean mass, so it has the same errors. No deposited film was compared, and nor was any gap, formation energy or coordination number.", "properties": {"density": {"bar": "met", "least_change_taken_as_resolved": "13%"}, "number density": {"bar": "met", "least_change_taken_as_resolved": "13%"}}}, "density_g_per_cm3": {"mean": 5.394, "standard_error": 0.023}, "atoms_per_nm3": {"mean": 30.44, "standard_error": 0.133}, "mean_coordination": {"mean": 2.893, "standard_error": 0.017}, "formation_energy_ev_per_atom": {"mean": 0.049, "standard_error": 0.002}, "r2scan_gap_ev": {"mean": 0.417, "standard_error": 0.045}, "r2scan_gap_without_tail_states_ev": {"mean": 0.869, "standard_error": 0.02}, "hse06_gap_ev": {"mean": 0.626, "standard_error": 0.053}, "hse06_gap_without_tail_states_ev": {"mean": 1.163, "standard_error": 0.024}, "each_glass_density_g_per_cm3": [5.377, 5.663, 5.394, 5.309, 5.349, 5.413, 5.417, 5.295, 5.368, 5.416, 5.475, 5.431, 5.377, 5.311, 5.312], "neighbours": {"Ge": {"Ge": {"number": 0.322, "distance_angstrom": 2.571}, "Te": {"number": 3.425, "distance_angstrom": 2.725}}, "Te": {"Ge": {"number": 2.099, "distance_angstrom": 2.725}, "Te": {"number": 0.27, "distance_angstrom": 2.9}}}, "small_cells": {"asked": 6, "relaxed": 6, "with_hse06": 6, "whose_relaxation_ended_early": 0, "with_crystalline_order": 0}, "run_times": ["a learned potential's quench at 0.5 K/ps in LAMMPS, 4 melts to a run, 4 runs (400 atoms): 4,175 to 5,185 s each on 4 vCPUs (AMD EPYC, Intel Xeon).", "a learned potential's quench of 6 small cells in LAMMPS (79 atoms): 193 s on 4 vCPUs (AMD EPYC).", "r²SCAN-D3 relaxation, 6 runs (79 atoms): 114 to 786 s each on 16 vCPUs (AMD EPYC, Intel Xeon).", "r²SCAN-D3 single point, 6 runs (79 atoms): 8 to 24 s each on 16 vCPUs (AMD EPYC, Intel Xeon).", "HSE06 single point, 6 runs (79 atoms): 24 to 66 s each on 16 vCPUs (AMD EPYC, Intel Xeon)."]}